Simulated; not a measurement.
{"formula": "C4H10CuIN2", "space_group": "C2/m", "property": "Seebeck coefficient against doping and temperature", "of": {"carriers": "electrons"}, "method": {"name": "Boltzmann equation at a constant relaxation time, on r²SCAN's bands with spin–orbit coupling and without rVV10", "program": "The DFT code and BoltzTraP2 26.3.1", "known_error": "In our only tests with gaps over 1 eV in r²SCAN, on three oxides and TiCoSb, whose gaps reach 2.2 eV, it fell short of all 14 measured coefficients, typically by a third."}, "notes": ["BoltzTraP2 interpolated the bands from 187 k-points that symmetry leaves distinct, and misses further points near the edges by about 1 meV.", "Each mass is that of one parabolic band with as many electrons and the same conductivity or Seebeck coefficient.", "The values without an axis are for grains of all orientations side by side. In so low a symmetry the axes are the conductivity's principal ones, which are found anew at each doping and temperature.", "While one sign of carrier conducts, the coefficient depends on how the relaxation time changes with energy, and not on its length. The second set of values has scattering in proportion to the density of states, which in doped crystals missed measurements by more, nearly always falling short, and sometimes had the wrong sign.", "The highest power factor is sought among the dopings of 10¹⁷ to 10²¹ per cm³ that give the coefficient the carriers' own sign, and leave the Fermi level within 0.5 eV of the gap.", "Doping only moves the Fermi level in the static crystal's bands, which is crude at 10²¹ per cm³. Phonon drag and polarons are left out, and whether the crystal can be so doped or so heated isn't calculated.", "The remaining notes are on the crystal's structure and ground state.", "r²SCAN binds monovalent Cu in halides too weakly against divalent Cu and the metal, by 0.3 to 0.5 eV for each Cu atom in our tests against measurement. So it makes the real CuCl, CuBr and CuI unstable, and halides with less Cu too stable.", "r²SCAN+rVV10 puts Cu's and Ag's filled d levels too high, so such a compound's gap is typically 0.6 to 1.1 eV too narrow, and can close."], "values": {"net_doping_per_cm3": [1e+18, 1e+19, 1e+20, 1e+21], "seebeck_coefficient_microvolt_per_K": {"300 K": [-450, -256, -95, -29], "600 K": [-542, -346, -164, -58], "900 K": [-601, -403, -215, -81]}, "seebeck_coefficient_with_scattering_by_density_of_states_microvolt_per_K": {"300 K": [-397, -207, -60, 9], "600 K": [-486, -291, -113, -1], "900 K": [-537, -340, -152, -18]}, "seebeck_coefficient_by_axis_microvolt_per_K": {"best conducting": {"300 K": [-450, -257, -96, -37], "600 K": [-545, -348, -167, -73], "900 K": [-608, -410, -223, -97]}, "second": {"300 K": [-448, -254, -92, -13], "600 K": [-536, -339, -156, -29], "900 K": [-586, -389, -198, -46]}, "third": {"300 K": [-451, -257, -96, -18], "600 K": [-544, -347, -164, -35], "900 K": [-597, -400, -209, -54]}}, "conductivity_over_relaxation_time_1e18_per_ohm_m_s": {"300 K": [0.043, 0.43, 4.0, 28], "600 K": [0.04, 0.4, 3.8, 28], "900 K": [0.037, 0.37, 3.5, 26]}, "conductivity_over_relaxation_time_by_axis_1e18_per_ohm_m_s": {"best conducting": {"300 K": [0.072, 0.72, 6.9, 54], "600 K": [0.068, 0.68, 6.6, 54], "900 K": [0.064, 0.64, 6.2, 53]}, "second": {"300 K": [0.034, 0.34, 3.1, 17], "600 K": [0.031, 0.3, 2.9, 16], "900 K": [0.027, 0.27, 2.5, 14]}, "third": {"300 K": [0.022, 0.22, 2.1, 14], "600 K": [0.021, 0.21, 2.0, 13], "900 K": [0.019, 0.19, 1.9, 12]}}, "fermi_level_above_the_conduction_band_bottom_eV": {"300 K": [-0.07, -0.01, 0.1, 0.4], "600 K": [-0.2, -0.08, 0.08, 0.38], "900 K": [-0.35, -0.17, 0.03, 0.36]}, "conductivity_mass_in_electron_masses": {"300 K": [0.66, 0.66, 0.7, 0.99], "600 K": [0.7, 0.71, 0.74, 1.0], "900 K": [0.76, 0.77, 0.8, 1.1]}, "seebeck_mass_in_electron_masses": {"300 K": [0.71, 0.71, 0.73, 0.96], "600 K": [0.73, 0.73, 0.75, 0.99], "900 K": [0.77, 0.77, 0.78, 0.94]}, "highest_power_factor_over_relaxation_time_1e10_W_per_m_K2_s": {"300 K": 3.8, "600 K": 10, "900 K": 19}, "doping_at_that_power_factor_per_cm3": {"300 K": 5e+19, "600 K": 2e+20, "900 K": 4e+20}, "seebeck_coefficient_at_that_power_factor_microvolt_per_K": {"300 K": -136, "600 K": -133, "900 K": -130}, "gap_of_these_bands_eV": 2.47}, "structure": {"cell": {"a": 9.964, "b": 12.079, "c": 6.693, "beta": 120.22}, "sites": [["N", "8j", 0.1731, 0.1405, 0.4323], ["H", "8j", 0.028, 0.2346, 0.7681], ["H", "8j", 0.1003, 0.419, 0.3502], ["H", "8j", 0.1208, 0.25, 0.1645], ["H", "8j", 0.1302, 0.3448, 0.5964], ["H", "8j", 0.1481, 0.1277, 0.5612], ["Cu", "4i", 0.0873, 0, 0.2197], ["C", "8j", 0.0977, 0.2432, 0.3075], ["C", "8j", 0.157, 0.3465, 0.4568], ["I", "4i", 0.2163, 0, 0.9607]], "relaxed_in": "r²SCAN+rVV10", "starting_structure": "a measured one from the Crystallography Open Database"}, "ground_state": {"method": "r²SCAN+rVV10", "program": "dft", "energy_above_hull_meV_per_atom": 132, "magnetic_order": "none"}, "notes_on_the_results": {"notes": ["The bands have a gap of 2.47 eV, against a gap of 2.48 eV without spin–orbit coupling.", "Within 0.3 eV of their bottom, the conduction bands have minima at Γ (one valley).", "The remaining notes are on the crystal's structure and ground state.", "Its volume ends 6% smaller than in the measured structure from which it began. The calculation leaves out thermal and zero-point expansion."]}, "run_times": {"this_property": ["r²SCAN single point (36 atoms, 36 k-points): 15 s on 4 vCPUs (AMD EPYC).", "r²SCAN single point (36 atoms, 120 k-points): 12 s on 16 vCPUs (AMD EPYC).", "r²SCAN single point with band energies, 2 runs (36 atoms, 36 k-points): 7 s (bands at 5 k-points) and 11 s (bands at 76 k-points) on 16 vCPUs (AMD EPYC).", "r²SCAN+SOC single point with band energies, 3 runs (36 atoms, 36 k-points): from 30 s (bands at 39 k-points) to 62 s (bands at 134 k-points) on 16 vCPUs (AMD EPYC), summing to 2.1 min.", "BoltzTraP2, band interpolation and Boltzmann transport (36 atoms, 11 bands, 187 irreducible k-points): 6 s on 4 vCPUs (Intel Xeon).", "BoltzTraP2, band interpolation and search for valleys (36 atoms, 11 bands, 187 irreducible k-points): 2 s on 4 vCPUs (Intel Xeon).", "Together these used 43 vCPU-minutes."]}}